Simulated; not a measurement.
{"step": "Ni(iPr-dad)* → Ni* + iPr-dad*", "abbreviations": {"iPr-dad": "1,4-diisopropyl-1,4-diazabutadiene, C8H16N2"}, "face": "NiAl(100)", "about": "Part of a network of reactions for the thermal atomic layer deposition of NiAl on itself. The slab was cut from the crystal at rev-vdW-DF2's lattice (a = 2.881 Å), and is 8.6 Å thick, with its lowest 57% of atoms held and Al outermost. In rev-vdW-DF2 its surface energy is 26% above that of the lowest face that was tried, (110), at chemical potentials midway between those of the film's equilibria with its two neighbouring solids. In rev-vdW-DF2's tests of this slab with Cl, CO and an adatom, a finer k-mesh than the energies' moved an energy of adsorption by up to 0.02 eV (1.4%), a wider cell (where the site was the same) by 0.007 eV (0.4%), and more held layers by 0.03 eV (1.9%), where the percentages are of those energies' mean size.", "method": "Plane-wave PAW DFT in our DFT code. rev-vdW-DF2 made the structures and vibrations, from starts that learned potentials proposed, and r²SCAN+rVV10, optB88-vdW and RPBE are single points on those structures. optB88-vdW is close kin to rev-vdW-DF2, so their agreement shows little, and RPBE has no dispersion, so it binds large fragments too weakly. A star marks what is adsorbed. Each fragment is alone in its cell on a clean face, where a film that grows is crowded and rough. Energies are electronic, with no zero-point energy unless they say so. The slab is Al72Ni54, with its lowest 72 atoms held, in a cell of 1.49 nm² by 27.5 Å, with a dipole correction. Its k-mesh is 2×2 shifted for structures and 3×3 shifted for energies, which are extrapolated from a Gaussian smearing of 0.2 eV. Each energy had a search for lower electronic states. rev-vdW-DF2's also tested for a magnet, and the other methods have spin only where it found one. Wavenumbers are with the slab held still, so by the reduced mass the stretch of a bond to one of its atoms is too low, by up to about half where that atom is much the lighter. Reactants and products are each at their lowest found, and apart, from runs that aren't among those timed here. Atoms count as bonded within 1.22 times the sum of their covalent radii plus 0.1 Å, and hollows of different stacking aren't told apart.", "search": "The learned potential PET-MAD began 32 scans, and refined the lowest, which it also tried at 24 other places. Another learned potential climbed from 32 copies of the lowest tops. DFT tried 2 of the lowest paths, and a lower one may exist. Moves between sites and conformers are taken to be faster than the step. One calculator jumped between all these structures, which is the likely cause of any warning on its trajectory's energy.", "known_errors": ["Against 15 barriers of small molecules on Ru, Rh, Ir and NiAl, derived from measurements (three are those of functionals that match molecular beams, one of them RPBE), the mean absolute error was 0.41 eV (46% of the mean size) in rev-vdW-DF2, 0.50 (55%) in r²SCAN+rVV10, 0.35 (39%) in optB88-vdW and 0.16 (18%) in RPBE. On average rev-vdW-DF2 put the 7 from the gas 0.56 eV (77%) too low, the 5 splittings on the surface 0.29 eV (31%) too low and the 3 recombinations 0.28 eV (22%) too high. In rev-vdW-DF2, 29 differences between them of over 0.2 eV (0.87 on average) were 58% off, and 86% had the right sign. So rev-vdW-DF2 missed our pass mark (0.2 eV and 25%, with differences under 50% off and 85% right in sign). RPBE met it. Trends between faces are barely tested. No measured case had a halogen, a precursor or a large ligand, or was on Mo or a silicide.", "In all 26 whole reactions that were checked against tabulated enthalpies (of metal halides, carbonyls and RuO₄), all four methods put the way from the gaseous precursor to the film too far uphill, by a mean 1.6 to 1.9 eV a molecule (47% to 57% of the mean size). Their spread doesn't show this error, and how it's shared among the steps is unknown.", "A random 162 steps were searched again on PET-MAD alone, about three times as hard and from another seed. In rev-vdW-DF2 its top was over 0.1 eV lower (about 14% of a typical barrier) in 24, and that much higher in 11. Only 10 of the lower ones were converged saddles that lead to the products, and those were at most 0.5 eV lower.", "As a test of the program alone, VASP made r²SCAN+rVV10 single points on the same structures for 1099 steps of smaller fragments without spin. Its barriers differed from our DFT code's by a mean 0.004 eV (0.6% of their mean size), and by at most 0.03."], "top_above_the_reactants_eV": {"r²SCAN+rVV10": 0.88, "optB88-vdW": 0.71, "RPBE": 0.84}, "reaction_energy_eV": {"rev-vdW-DF2": -0.37, "r²SCAN+rVV10": -0.23, "optB88-vdW": -0.47, "RPBE": -0.38, "range": "0.24 eV, 66% of their mean size (0.24 eV without RPBE)", "signs": "agree"}, "rates": {"about": "By transition-state theory, at kT/h over the highest in free energy of the top and the two sides, with no tunnelling, diffusion or count of equivalent paths. Where two fragments meet, a constant is per site, and is to be multiplied by both coverages. The adsorbate's atoms vibrate harmonically on a rigid slab, with imaginary modes and those under 50 cm⁻¹ raised to that, which understates the entropy of what is loosely bound.", "°C": [200, 300, 400], "forward": {"rev-vdW-DF2_zero_point_change_to_the_top_eV": -0.08, "rev-vdW-DF2_prefactor_over_the_top_at_300_°C_per_s": "2.3e+12", "log10_rate_constant_per_s": {"rev-vdW-DF2": [5.1, 6.3, 7.3], "r²SCAN+rVV10": [3.8, 5.3, 6.4], "optB88-vdW": [5.7, 6.9, 7.7], "RPBE": [4.3, 5.7, 6.7], "range": [1.9, 1.6, 1.3], "range_without_RPBE": [1.9, 1.6, 1.3]}}, "backward": {"rev-vdW-DF2_zero_point_change_to_the_top_eV": -0.03, "rev-vdW-DF2_prefactor_over_the_top_at_300_°C_per_s": "3.3e+12", "log10_rate_constant_per_s": {"rev-vdW-DF2": [0.7, 2.8, 4.2], "r²SCAN+rVV10": [0.9, 2.9, 4.4], "optB88-vdW": [0.2, 2.4, 3.9], "RPBE": [-0.1, 2.1, 3.6], "range": [1.0, 0.8, 0.8], "range_without_RPBE": [0.7, 0.5, 0.5]}}}, "in_rev-vdW-DF2": {"apart": {"Ni(iPr-dad)*": "Ni to 4 Al and 1 Ni; N to 2 Al; C to 1 Al; N to 1 Al", "Ni*": "Ni to 4 Al", "iPr-dad*": "N to 2 Al (×2); C to 1 Al (×2)"}, "along_the_path": {"before": {"eV_against_the_top_on_the_structures_mesh": -0.25, "parting_Ni1–C15_Å": 2.29, "bonded": "Ni to 4 Al and 1 Ni; N to 2 Al (×2); C to 1 Al (×2)"}, "top": {"eV_against_the_top_on_the_structures_mesh": 0.0, "parting_Ni1–C15_Å": 2.92, "bonded": "Ni to 4 Al; N to 2 Al (×2); C to 1 Al; C to 2 Al"}, "after": {"eV_against_the_top_on_the_structures_mesh": -0.02, "parting_Ni1–C15_Å": 3.05, "bonded": "Ni to 4 Al; N to 2 Al (×2); C to 2 Al (×2)"}}, "at_the_top": {"bonds_to_the_slab_Å": {"Ni1–Al(s)": [2.31, 2.36, 2.37, 2.43], "N12–Al(s)": [2.03, 2.07], "C13–Al(s)": [2.02], "C15–Al(s)": [2.1, 2.5], "N17–Al(s)": [1.95, 2.46]}, "own_bonds_Å": {"C2–C6": 1.52, "C6–C8": 1.53, "C6–N12": 1.51, "N12–C13": 1.51, "C13–C15": 1.56, "C15–N17": 1.51, "N17–C18": 1.49, "C18–C20": 1.52, "C18–C24": 1.53}, "bader_charge_e": -4.54, "bader_charges_e": {"Ni1": -1.56, "C2": 0.01, "C6": 0.32, "C8": 0.01, "N12": -1.46, "C13": -0.35, "C15": -0.3, "N17": -1.36, "C18": 0.34, "C20": -0.01, "C24": 0.02}, "work_function_eV": {"clean": 4.24, "with_it": 3.67}, "largest_move_of_a_slab_atom_Å": 0.37, "wavenumbers_cm-1": "23 41 65 70 106 118 138 144 164 180 182 205 227 230 238 267 270 315 328 384 393 402 443 476 522 547 585 651 793 807 833 852 887 895 898 909 924 929 942 952 1056 1096 1100 1109 1114 1148 1154 1211 1261 1295 1300 1315 1334 1342 1343 1360 1362 1409 1420 1423 1427 1433 1439 1442 1443 2844 2857 2878 2892 2900 2902 2916 2923 2962 2969 2986 2990 2997 2999 3001 3028", "structure_Å": "Ni1 0.00 0.00 1.26; C2 6.31 1.99 3.00; H3 6.15 2.94 2.45; H4 6.49 2.26 4.06; H5 7.22 1.52 2.61; C6 5.10 1.07 2.92; H7 5.31 0.20 3.56; C8 3.85 1.78 3.45; H9 4.01 2.13 4.48; H10 2.97 1.13 3.44; H11 3.62 2.67 2.84; N12 4.85 0.52 1.54; C13 4.21 -0.85 1.64; H14 4.72 -1.37 2.48; C15 2.67 -1.09 1.72; H16 2.21 -0.72 2.66; N17 2.53 -2.59 1.67; C18 2.58 -3.15 3.05; H19 3.28 -2.52 3.64; C20 3.11 -4.58 3.07; H21 4.13 -4.63 2.66; H22 2.46 -5.25 2.48; H23 3.13 -4.97 4.10; C24 1.19 -3.08 3.71; H25 0.78 -2.06 3.67; H26 0.49 -3.75 3.17; H27 1.24 -3.40 4.76; Al(s) 0.07 2.05 0.08; Al(s) 2.05 -0.11 -0.03; Al(s) -1.97 0.02 0.05; Al(s) -0.03 -1.97 -0.04; Al(s) 4.17 1.81 0.07; Al(s) 6.14 0.01 0.06; Al(s) 4.22 -2.02 -0.02; Al(s) 2.13 -3.72 0.14"}}, "notes": ["Whatever has over nine atoms other than H is in a wider cell than the rest. Each energy is taken against its own cell's clean slab."], "doubts": ["Some of these results are doubtful; see the notes after them."], "notes_on_the_results": {"doubts": ["On a rigid slab the saddle has no imaginary mode, so its lowest one is left out of the rates."]}, "run_times": ["a search for a fragment's poses with the learned potential PET-MAD (153 atoms): 1,223 s on 16 vCPUs (AMD EPYC).", "a search for a step's saddles with the learned potential PET-MAD (153 atoms): 3,094 s on 16 vCPUs (AMD EPYC).", "rev-vdW-DF2 search for a saddle and its ends in our DFT code, with the learned potential PET-MAD choosing the steps, 4 runs (153 atoms): 357 to 3,342 s each on 16 vCPUs (AMD EPYC, Intel Xeon).", "rev-vdW-DF2 relaxation of a slab in our DFT code (126 atoms): 69 s on 16 vCPUs (Intel Xeon).", "rev-vdW-DF2 single point on a slab in our DFT code, with a search for lower electronic states, 3 runs (126 to 153 atoms): 41 to 1,966 s each on 16 vCPUs (AMD EPYC, Intel Xeon).", "r²SCAN+rVV10 single point on a slab in our DFT code, with a search for lower electronic states, 2 runs (126 to 153 atoms): 311 to 385 s each on 16 vCPUs (Intel Xeon).", "optB88-vdW single point on a slab in our DFT code, with a search for lower electronic states, 2 runs (126 to 153 atoms): 99 to 259 s each on 16 vCPUs (AMD EPYC, Intel Xeon).", "RPBE single point on a slab in our DFT code, with a search for lower electronic states, 2 runs (126 to 153 atoms): 68 to 196 s each on 16 vCPUs (AMD EPYC, Intel Xeon).", "searches for saddles and their ends with a learned potential, and not DFT (153 atoms): 32 s on one shared H100.", "rev-vdW-DF2 force constants of an adsorbate by finite differences in our DFT code, 5 runs (153 atoms): 843 to 1,647 s each on 16 vCPUs (AMD EPYC, Intel Xeon)."]}